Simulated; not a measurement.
{"formula": "Sr2AuGe3", "space_group": "Fmmm", "property": "electric field gradients and quadrupole couplings", "method": {"name": "r²SCAN", "program": "dft", "known_error": "These runs use's own PAW data, which differ from the ground state's."}, "notes": ["The gradients are for atoms at rest. Vzz is the tensor's principal value of largest size. A coupling is the size of eQVzz/h, for the isotope's tabulated quadrupole moment Q (Stone, IAEA, INDC(NDS)-0833, 2021). A site's number counts its element's sites in the structure's order.", "Spin–orbit coupling is left out, which can move the gradients at and beside Au. In our tests it moved some heavy elements' by next to nothing, and Bi's in Bi₂Se₃ by over half."], "caution": "Some of these results are doubtful; see the notes after them.", "values": {"sites": {"Sr1": {"Vzz_1e21_V_per_m2": 0.65, "asymmetry": 0.18, "isotope": "87Sr", "quadrupole_coupling_size_MHz": 4.8, "highest_NQR_line_MHz": 0.798}, "Sr2": {"Vzz_1e21_V_per_m2": -0.29, "asymmetry": 0.75, "isotope": "87Sr", "quadrupole_coupling_size_MHz": 2.17, "highest_NQR_line_MHz": 0.345}, "Au": {"Vzz_1e21_V_per_m2": 28.5, "asymmetry": 0.03, "Vzz_axis": "along b", "isotope": "197Au", "quadrupole_coupling_size_MHz": 377, "highest_NQR_line_MHz": 188}, "Ge1": {"Vzz_1e21_V_per_m2": 6.98, "asymmetry": 0.99, "isotope": "73Ge", "quadrupole_coupling_size_MHz": 33.1, "highest_NQR_line_MHz": 5.05}, "Ge2": {"Vzz_1e21_V_per_m2": 6.13, "asymmetry": 0.7, "isotope": "73Ge", "quadrupole_coupling_size_MHz": 29.0, "highest_NQR_line_MHz": 4.64}}}, "structure": {"cell": {"a": 8.652, "b": 9.282, "c": 14.965}, "sites": [["Sr", "8f", 0.25, 0.25, 0.25], ["Sr", "8h", 0, 0.2482, 0], ["Au", "8i", 0, 0, 0.3336], ["Ge", "8i", 0, 0, 0.1651], ["Ge", "16n", 0.2483, 0, 0.0824]], "relaxed_in": "r²SCAN", "starting_structure": "a calculated one, made by putting other elements into a structure from the Materials Project or the Crystallography Open Database and relaxing it with the learned potential PET-OMat"}, "ground_state": {"method": "r²SCAN", "program": "dft", "energy_above_hull_meV_per_atom": 0, "magnetic_order": "none"}, "notes_on_the_results": {"notes": ["By Löwdin's projections in the DFT code, Au's d orbitals hold 9.60 electrons, and dxy + dx²−y² − (dxz + dyz)/2 − dz² is −0.07, with z along the axis of Vzz. These counts move charge from anions to cations, so they compare only between sites with like neighbours, and to about 0.03 electron. A positive imbalance makes Vzz more positive, but uneven p orbitals, which aren't counted, often outweigh it.", "The gradient at Au is less sure than the known error says. Those of linear gold(I) were 11 to 38% too small, and those of square-planar gold(III) up to 1.9 mm/s off, most of all where the measured one is near zero.", "At Sr1, Sr2, Ge1 and Ge2, a coarser mesh of k-points may change the gradient by up to a quarter, or by 0.04 × 10²¹ V/m² where it is small.", "Where the asymmetry is near 1, Vzz's sign and axis say little."]}, "run_times": {"this_property": ["r²SCAN single point with electric field gradients (12 atoms, 600 k-points): 78 s on 4 vCPUs (Intel Xeon).", "r²SCAN single point with electric field gradients on a coarser k-mesh as a check (12 atoms, 288 k-points): 30 s on 4 vCPUs (Intel Xeon).", "r²SCAN single point (12 atoms, 288 k-points): 17 s on 16 vCPUs (AMD EPYC).", "Together these used 12 vCPU-minutes."]}}